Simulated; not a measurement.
{"formula": "Zr2PdZn2", "space_group": "C2/m", "property": "electric field gradients and quadrupole couplings", "method": {"name": "r²SCAN", "program": "our DFT code", "known_error": "In our tests on 74 crystals, 83 quadrupole couplings of various elements lay typically 10% from the measured ones, and within 25% four times in five, though small ones can be far off."}, "notes": ["The gradients are for atoms at rest. Vzz is the tensor's principal value of largest size. A coupling is the size of eQVzz/h, for the isotope's tabulated quadrupole moment Q (Stone, IAEA, INDC(NDS)-0833, 2021). A site's number counts its element's sites in the structure's order.", "The gradient at Pd is what is left of large parts that cancel. In our repeats of gradients over 0.3 × 10²¹ V/m² that passed our other checks, our DFT code's and VASP's sizes differed by over a quarter at 3 of 36 sites of Pd and 12 of 55 of Pt."], "caution": "Some of these results are doubtful; see the notes after them.", "values": {"sites": {"Zr1": {"Vzz_1e21_V_per_m2": 2.81, "asymmetry": 0.38, "isotope": "91Zr", "quadrupole_coupling_size_MHz": 12.0, "highest_NQR_line_MHz": 3.49}, "Zr2": {"Vzz_1e21_V_per_m2": -6.61, "asymmetry": 0.74, "isotope": "91Zr", "quadrupole_coupling_size_MHz": 28.1, "highest_NQR_line_MHz": 7.77}, "Pd": {"Vzz_1e21_V_per_m2": 9.81, "asymmetry": 0.12, "isotope": "105Pd", "quadrupole_coupling_size_MHz": 157, "highest_NQR_line_MHz": 46.8}, "Zn1": {"Vzz_1e21_V_per_m2": 4.83, "asymmetry": 0.57, "Vzz_axis": "towards a neighbouring Pd", "isotope": "67Zn", "quadrupole_coupling_size_MHz": 14.3, "highest_NQR_line_MHz": 4.05}, "Zn2": {"Vzz_1e21_V_per_m2": 5.22, "asymmetry": 0.02, "Vzz_axis": "towards a neighbouring Zn", "isotope": "67Zn", "quadrupole_coupling_size_MHz": 15.4, "highest_NQR_line_MHz": 4.62}}}, "structure": {"cell": {"a": 9.966, "b": 4.4, "c": 8.606, "beta": 110.09}, "sites": [["Zr", "4i", 0.0255, 0, 0.339], ["Zr", "4i", 0.1734, 0, 0.0887], ["Pd", "4i", 0.267, 0, 0.6737], ["Zn", "4i", 0.3652, 0, 0.4251], ["Zn", "4i", 0.4722, 0, 0.1276]], "relaxed_in": "r²SCAN", "starting_structure": "a calculated one from the Alexandria database"}, "ground_state": {"method": "r²SCAN", "program": "our DFT code", "energy_above_hull_meV_per_atom": 104, "magnetic_order": "none"}, "notes_on_the_results": {"notes": ["At Zr1, Zr2 and Pd, a coarser mesh of k-points may change the gradient by up to a quarter, or by 0.04 × 10²¹ V/m² where it is small.", "The remaining notes are on the crystal's structure and ground state.", "Started from a learned potential's guess instead, DFT relaxes the crystal into another form, with space group C2/m and 17.99 Å³ per atom, which is 5 meV per atom lower, and which the energy above the hull doesn't count."]}, "run_times": {"this_property": ["Our DFT code, r²SCAN single point with electric field gradients, 2 runs (10 atoms): 43 s (1,152 k-points) and 76 s (2,304 k-points) on 16 vCPUs (Intel Xeon)."]}}